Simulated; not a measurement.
{"series": "A vacancy on C's site in different crystals, at a charge of +2, as a scatterer of heat", "what_changes": "the host, in order of its own conductivity", "about": "These values are gathered from the members' own records, and the series may have further members that aren't given here. A pair of members is compared in the methods that have both. The methods disagree on it if two put it in opposite orders, each by more than any stated margin, and it's otherwise too close to tell if one is within that margin. Signs are counted likewise. A percentage is null where the mean size is within the margin. Agreement between methods doesn't show that they're right.", "quantities": [{"quantity": "the thermal resistivity that 1e20 defects per cm³ add at 300 K, in m K/kW", "methods_and_checks": ["Each value is from VASP's force constants in that method, our T-matrix for one defect, and phono3py's Boltzmann equation, with our own sum over the three lowest branches. HSE06 and PBEsol take part of their force constants from r²SCAN, so the three aren't independent. Scattering by free carriers is left out, and for dopants that give them the measured added resistivity is typically four times r²SCAN's. For other impurities r²SCAN's is typically off by a factor of 1.6, either way. Both missed our pass mark of 1.5. Defects nearly always lower the conductivity, so the tally of signs says little here."], "members": [{"member": "4H-SiC, at 2a (0, 0, 0.1874)", "r²SCAN": 3.27, "HSE06": 3.24, "PBEsol": 3.59}, {"member": "4H-SiC, at 2b (0.3333, 0.6667, 0.4381)", "r²SCAN": 3.34, "HSE06": 3.3, "PBEsol": 3.64}, {"member": "3C-SiC", "r²SCAN": 2.73, "HSE06": 2.79, "PBEsol": 3.05}, {"member": "diamond", "r²SCAN": 1.25, "HSE06": 1.15, "PBEsol": 1.24}], "agreement": {"all methods": {"on_each_member's_sign": {"agree": 4, "disagree": 0}, "on_each_pair's_order": {"agree": 6, "disagree": 0}}, "HSE06 against r²SCAN": {"on_each_member's_sign": {"agree": 4, "disagree": 0}, "on_each_pair's_order": {"agree": 6, "disagree": 0}, "mean_difference": -0.0275, "mean_absolute_difference_as_percent_of_the_mean_size": 2.2, "mean_absolute_difference_in_changes_between_members_as_percent_of_their_mean_size": 7.2}, "PBEsol against r²SCAN": {"on_each_member's_sign": {"agree": 4, "disagree": 0}, "on_each_pair's_order": {"agree": 6, "disagree": 0}, "mean_difference": 0.232, "mean_absolute_difference_as_percent_of_the_mean_size": 9.0, "mean_absolute_difference_in_changes_between_members_as_percent_of_their_mean_size": 14.8}}}, {"quantity": "the fall in the conductivity, as a mean over directions, at 300 K with 1e20 defects per cm³, in per cent", "methods_and_checks": ["Each value is from VASP's force constants in that method, our T-matrix for one defect, and phono3py's Boltzmann equation, with our own sum over the three lowest branches. HSE06 and PBEsol take part of their force constants from r²SCAN, so the three aren't independent. Scattering by free carriers is left out, and for dopants that give them the measured added resistivity is typically four times r²SCAN's. For other impurities r²SCAN's is typically off by a factor of 1.6, either way. Both missed our pass mark of 1.5. Defects nearly always lower the conductivity, so the tally of signs says little here."], "members": [{"member": "4H-SiC, at 2a (0, 0, 0.1874)", "r²SCAN": 57.4, "HSE06": 59.5, "PBEsol": 59.8}, {"member": "4H-SiC, at 2b (0.3333, 0.6667, 0.4381)", "r²SCAN": 57.9, "HSE06": 60.0, "PBEsol": 60.1}, {"member": "3C-SiC", "r²SCAN": 56.5, "HSE06": 59.1, "PBEsol": 58.5}, {"member": "diamond", "r²SCAN": 73.8, "HSE06": 74.2, "PBEsol": 73.4}], "agreement": {"margin": 1.0, "all methods": {"on_each_member's_sign": {"agree": 4, "disagree": 0}, "on_each_pair's_order": {"agree": 3, "disagree": 0, "too_close_to_tell": 3}}, "HSE06 against r²SCAN": {"on_each_member's_sign": {"agree": 4, "disagree": 0}, "on_each_pair's_order": {"agree": 3, "disagree": 0, "too_close_to_tell": 3}, "mean_difference": 1.8, "mean_absolute_difference_as_percent_of_the_mean_size": 2.9, "mean_absolute_difference_in_changes_between_members_as_percent_of_their_mean_size": 12.6}, "PBEsol against r²SCAN": {"on_each_member's_sign": {"agree": 4, "disagree": 0}, "on_each_pair's_order": {"agree": 4, "disagree": 0, "too_close_to_tell": 2}, "mean_difference": 1.55, "mean_absolute_difference_as_percent_of_the_mean_size": 2.9, "mean_absolute_difference_in_changes_between_members_as_percent_of_their_mean_size": 16.4}}}]}